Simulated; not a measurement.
{"formula": "La4C5", "space_group": "Pbam", "property": "electric field gradients and quadrupole couplings", "method": {"name": "r²SCAN", "program": "dft", "known_error": "In our tests on 74 crystals, 83 quadrupole couplings of various elements lay typically 10% from the measured ones, and within 25% four times in five, though small ones can be far off."}, "notes": ["The gradients are for atoms at rest. Vzz is the tensor's principal value of largest size. A coupling is the size of eQVzz/h, for the isotope's tabulated quadrupole moment Q (Stone, IAEA, INDC(NDS)-0833, 2021). A site's number counts its element's sites in the structure's order.", "At C1, C2 and C3, a coarser mesh of k-points may change the gradient by up to a quarter, or by 0.04 × 10²¹ V/m² where it is small."], "structure": {"cell": {"a": 7.048, "b": 12.71, "c": 3.987}, "sites": [["La", "4g", 0.1119, 0.1979, 0], ["La", "4h", 0.2495, 0.9598, 0.5], ["C", "2a", 0, 0, 0], ["C", "4h", 0.0954, 0.6653, 0.5], ["C", "4h", 0.1371, 0.7656, 0.5]], "relaxed_in": "r²SCAN", "starting_structure": "a guess, made by putting other elements into another crystal's structure, and relaxing or resizing it with learned potentials"}, "values": {"sites": {"La1": {"Vzz_1e21_V_per_m2": 9.73, "asymmetry": 0.11, "Vzz_axis": "at 55° to its shortest bond (to C)", "isotope": "139La", "quadrupole_coupling_size_MHz": 48.5, "highest_NQR_line_MHz": 10.4}, "La2": {"Vzz_1e21_V_per_m2": -10.4, "asymmetry": 0.13, "Vzz_axis": "towards a neighbouring C", "isotope": "139La", "quadrupole_coupling_size_MHz": 52.0, "highest_NQR_line_MHz": 11.1}, "C1": {"Vzz_1e21_V_per_m2": 0.3, "asymmetry": 0.01}, "C2": {"Vzz_1e21_V_per_m2": -5.6, "asymmetry": 0.01}, "C3": {"Vzz_1e21_V_per_m2": -4.75, "asymmetry": 0.26}}}, "ground_state": {"method": "r²SCAN", "program": "dft", "energy_above_hull_meV_per_atom": 4, "magnetic_order": "none"}, "run_times": {"this_property": ["r²SCAN single point with electric field gradients, 2 runs (18 atoms): 11 s (270 k-points) and 17 s (546 k-points) on 16 vCPUs (AMD EPYC)."]}}